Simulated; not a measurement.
{"formula": "Y2HfAu6", "space_group": "C2/m", "property": "Bader charges", "method": {"name": "r²SCAN, with Bader's analysis of the density", "program": "our DFT code", "known_error": "In our tests on over 100 crystals, our DFT code's and VASP's mean charges of an element differed by 0.01 e in the median, and by about 0.3 e at most, in perchlorates, where our DFT code's match a calculation with all the electrons."}, "notes": ["Sites are numbered by element in the order of the structure's list, and are given only where an element's atoms differ by 0.05 e or more.", "A Bader charge is not an oxidation state: in a salt it's usually smaller, and in an alloy it also counts how the atoms share the space.", "Our own script averages the atoms' charges, and gives any maximum of the density on a bond between two like atoms of a non-metal or metalloid to those atoms.", "Electrons between the atoms, as in an electride, count as an atom's unless the density has a maximum there.", "The values leave out spin–orbit coupling."], "values": {"mean_charges_e": {"Y": 1.8, "Hf": 1.87, "Au": -0.91}, "charges_of_unlike_sites_e": {"Au1": -0.86, "Au2": -0.93}, "mean_basin_volumes_Å3": {"Y": 14.1, "Hf": 13.8, "Au": 23.5}}, "structure": {"cell": {"a": 5.148, "b": 16.05, "c": 5.12, "beta": 120.22}, "sites": [["Y", "4g", 0, 0.3337, 0], ["Hf", "2c", 0, 0, 0.5], ["Au", "4i", 0.3389, 0, 0.1686], ["Au", "8j", 0.1617, 0.1583, 0.335]], "relaxed_in": "r²SCAN", "starting_structure": "a calculated one from the Alexandria database"}, "ground_state": {"method": "r²SCAN", "program": "our DFT code", "energy_above_hull_meV_per_atom": 88, "magnetic_order": "none"}, "run_times": {"this_property": ["Our DFT code, r²SCAN single point with Bader charges (9 atoms, 480 k-points): 19 s on 16 vCPUs (AMD EPYC)."]}}